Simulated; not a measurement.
{"formula": "CsBr", "space_group": "Fm-3m", "property": "Bader charges", "method": {"name": "r²SCAN+rVV10, with Bader's analysis of the density", "program": "our DFT code", "known_error": "In our tests on over 100 crystals, our DFT code's and VASP's mean charges of an element differed by 0.01 e in the median, and by about 0.3 e at most, in perchlorates, where our DFT code's match a calculation with all the electrons."}, "notes": ["A Bader charge is not an oxidation state: in a salt it's usually smaller, and in an alloy it also counts how the atoms share the space.", "Our own script averages the atoms' charges, and gives any maximum of the density on a bond between two like atoms of a non-metal or metalloid to those atoms.", "The remaining notes are on the crystal's structure and ground state.", "The gap of a halide in r²SCAN+rVV10 is typically 25 to 35% too narrow, by our tests."], "structure": {"cell": {"a": 7.223}, "sites": [["Cs", "4a", 0, 0, 0], ["Br", "4b", 0.5, 0.5, 0.5]], "relaxed_in": "r²SCAN+rVV10", "starting_structure": "a calculated one from the Materials Project"}, "values": {"mean_charges_e": {"Cs": 0.83, "Br": -0.83}, "mean_basin_volumes_Å3": {"Cs": 41.0, "Br": 48.6}}, "ground_state": {"method": "r²SCAN+rVV10", "program": "our DFT code", "energy_above_hull_meV_per_atom": 42, "magnetic_order": "none"}, "notes_on_the_results": {"notes": ["The basins leave out 5% of the cell, where the density is under 0.001 electrons per bohr³.", "The remaining notes are on the crystal's structure and ground state.", "The crystal lies 42 meV per atom above another structure of this formula, a measured one (COD 9008788) in space group Pm-3m."]}, "run_times": {"this_property": ["Our DFT code, r²SCAN+rVV10 single point with Bader charges (2 atoms, 432 k-points): 5 s on 4 vCPUs (AMD EPYC)."]}}